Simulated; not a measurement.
{"formula": "CaLa3Cu4", "space_group": "P4/mmm", "property": "optical response and colour of a metal", "method": {"name": "r²SCAN", "program": "dft", "known_error": "In our tests on 21 metals, its reflectance near 633 nm missed the measured one by 4 percentage points in the median, but by 19 to 28 in copper, TiN and AuAl₂, and in an earlier test by 38 in VN."}, "notes": ["The spectrum is that of independent particles, without local fields or spin–orbit coupling. The free electrons' damping isn't calculated, but taken as 0.1 eV. The transitions between bands are smeared by 0.1 eV, and their lifetimes, which would smooth peaks and dips, are left out.", "A reflectance is a flat surface's at normal incidence, and the colour is that of its mirror reflection in daylight. They and ε are means over polarisations. The film is free-standing and has that mean ε, and the sunlight is AM1.5G. The sphere is far smaller than the wavelength, and a value for a range is a mean over photon energy. The dip is the lowest clear local minimum from 390 to 750 nm, and its place is only rough.", "r²SCAN puts the filled d bands of Cu too high, so any transitions from them begin too low, in a true metal by some tenths of an eV. r²SCAN misplaces the f levels of La, so the transitions from or to them are unreliable.", "The lowest plasmon is taken as the first energy at which ε₁ rises through zero with an ε₂ under 2, or under 5 if that zero is sharp. The strongest peak of energy loss can lie far higher. Over 8 eV ε₁ often grazes zero, so the plasmon can be many eV wide, and another zero could have counted. Its energy hasn't been tested against measurement."], "structure": {"cell": {"a": 5.126, "c": 7.221}, "sites": [["Ca", "1a", 0, 0, 0], ["La", "1b", 0, 0, 0.5], ["La", "1c", 0.5, 0.5, 0], ["La", "1d", 0.5, 0.5, 0.5], ["Cu", "4i", 0, 0.5, 0.2534]], "relaxed_in": "r²SCAN", "starting_structure": "a calculated one from the Alexandria database"}, "values": {"unscreened_plasma_energy_of_free_electrons_eV": 4.05, "least_unscreened_plasma_energy_over_polarisations_eV": 3.97, "polarisation_of_plasmon_and_onset": "none, as they are those of the mean ε", "lowest_plasmon_eV": 11.32, "interband_onset_eV": null, "reflectance_percent": {"450 nm": 48, "550 nm": 49, "633 nm": 46, "650 nm": 47}, "permittivity_at_633_nm": {"ε1": -0.7, "ε2": 12}, "dip_in_reflectance": {"wavelength_nm": 600, "reflectance_percent": 46}, "interband_ε2": {"0.5 eV": 65, "0.75 eV": 37, "1 eV": 30, "1.25 eV": 21, "1.5 eV": 12, "2 eV": 12, "3 eV": 8.6, "5 eV": 7.7}, "plasmonic_quality_−ε1/ε2_at_633_nm": 0.06, "colour_CIELAB": {"L*": 76, "a*": -6, "b*": -1, "C*": 6}, "sunlight_absorbed_by_an_opaque_piece_percent": 40, "daylight_through_a_10_nm_film_percent": 31, "width_of_hyperbolic_range_eV": 0.0, "absorption_of_a_small_sphere_in_water_um2_per_um3": {"400 to 700 nm": 24, "700 to 1350 nm": 7.7}, "mean_interband_ε2_from_800_to_2500_nm": 30}, "ground_state": {"method": "r²SCAN", "program": "dft", "energy_above_hull_meV_per_atom": 56, "magnetic_order": "none"}, "notes_on_the_results": {"notes": ["The free electrons' plasma energy is 4.05 eV (4.1 across c and 4.0 along c). The mean ε₁ first rises through zero at 2.08 eV, but with an ε₂ of 12 that is too damped to count as a plasmon. The lowest zero that is sharp, or has little loss, is the plasmon at 11.32 eV.", "Up to 8 eV, the mean ε₂ of the transitions between bands has local peaks of 16 at 2.3 eV and 9.4 at 5.3 eV. It is already over 1 at 0.3 eV, the lowest energy that is looked at, so no onset is given. A clear window, in which it stays under 1 just above the plasmon, is looked for only where the plasmon lies under 5 eV.", "The absorption of a small sphere of it in water has no strong, clear peak between 0.5 and 5 eV, but rises to 64 μm² per μm³ by 5 eV. The sphere's plasmon needs ε₁ near −3.5 and a small ε₂.", "From 4.54 eV to 4.78 eV, ε₁ is negative for one polarisation and positive for another, and that is the widest of several such stretches. But to count as hyperbolic it has to be larger in size than ε₂ in both, and no such range is 0.05 eV wide. Within that stretch it comes nearest at 4.63 eV, where ε is 0.70 + 8.2i across c and −0.69 + 8.4i along c."]}, "run_times": {"this_property": ["r²SCAN single point with independent-particle optics (8 atoms, 288 k-points, 144-point k-mesh for the optics, 155 bands, k·p interpolation between the k-points): 1.7 min on 4 vCPUs (Intel Xeon)."]}}